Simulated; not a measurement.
{"formula": "Ba2Ce3O8", "space_group": "C2/m", "property": "relaxed structure and formation energy", "method": {"name": "r²SCAN", "program": "dft", "known_error": "On oxides and halides in our tests, it missed measured formation enthalpies by 0.07 eV per atom and volumes by 1% on average. Its competing phases and elements may have used any of our builds. Put on one zero, their energies agreed within 0.13 meV per atom in nine of ten, but about one magnetic run in fifty ended in another state."}, "notes": ["A learned potential took the relaxation's first steps, and DFT finished it. No distortion of lower symmetry was looked for, except any that an order of spins or orbitals brings, so the crystal may be unstable against one.", "The hull is built from a list of measured and predicted phases of these elements, in the same method. Most of those were relaxed by a learned potential and then loosely by DFT, which in a few left the potential's cell as it was.", "A label such as Ce1 counts that element's sites, in the structure's order.", "The formation energy is relative to bcc Ba, fcc Ce and O₂ molecules.", "Our list of phases has no other structure of this formula, so none was compared.", "The gap in r²SCAN is typically 20 to 30% too narrow, by our tests."], "structure": {"cell": {"a": 12.433, "b": 7.191, "c": 6.015, "beta": 111.95}, "sites": [["Ba", "4i", 0.288, 0, 0.8487], ["Ce", "2a", 0, 0, 0], ["Ce", "4h", 0, 0.2588, 0.5], ["O", "4i", 0.093, 0, 0.4097], ["O", "4i", 0.4014, 0, 0.5495], ["O", "8j", 0.1041, 0.211, 0.8895]], "relaxed_in": "r²SCAN", "before_relaxation": {"source": "a calculated one from the Alexandria database", "space_group": "C2/m", "cell": {"a": 12.554, "b": 7.224, "c": 6.051, "beta": 111.73}, "sites": [["Ba", "4i", 0.2877, 0, 0.8475], ["Ce", "2a", 0, 0, 0], ["Ce", "4h", 0, 0.2588, 0.5], ["O", "4i", 0.0922, 0, 0.4078], ["O", "4i", 0.4019, 0, 0.5492], ["O", "8j", 0.1034, 0.2113, 0.8886]]}}, "values": {"formation_energy_eV_per_atom": -3.406, "energy_above_hull_meV_per_atom": 89, "cohesive_energy_eV_per_atom": 6.38, "band_gap_eV": 2.66, "gap_is_direct": false, "least_direct_gap_eV": 2.68, "density_g_per_cm3": 5.48, "volume_Å3_per_atom": 19.18, "magnetic_order": "none", "dimensions_of_bonding": 3, "is_polar": false, "nearest_neighbours_Å": {"Ce–O": 2.21, "Ba–O": 2.65}, "neighbours": {"Ba": "6 O at 2.65 to 2.84 Å [distorted BaO₆ trigonal prism]", "Ce1": "6 O (4 at 2.25 and 2 at 2.30 Å) [CeO₆ octahedron, angles 78 to 102°]", "Ce2": "6 O (2 at 2.21, 2 at 2.24 and 2 at 2.36 Å) [CeO₆ octahedron, angles 76 to 104°]", "O1": "3 Ce (1 at 2.30 and 2 at 2.36 Å) and 1 Ba at 2.84 Å", "O2": "2 Ce at 2.21 Å (104° apart) and 1 Ba at 2.67 Å", "O3": "2 Ce at 2.24 and 2.25 Å (104° apart) and 2 Ba at 2.65 and 2.83 Å"}, "shortest_distances_of_other_pairs_Å": {"Ce–Ce": 3.47, "Ba–Ce": 3.88}, "lowest_mixture_of_other_formulas": [{"formula": "BaCeO3", "space_group": "Pnma", "share_of_atoms": 0.769, "formation_energy_eV_per_atom": -3.428, "structure_is_from": "the Materials Project"}, {"formula": "CeO2", "space_group": "Fm-3m", "share_of_atoms": 0.231, "formation_energy_eV_per_atom": -3.718, "structure_is_from": "the Materials Project"}], "energy_above_that_mixture_meV_per_atom": 89}, "notes_on_the_results": {"notes": ["Through its 6 O, Ba shares edges with 2 Ba and 3 Ce, and corners with 7 Ce. Through its 6 O, Ce1 shares edges with 2 Ba and 4 Ce, and corners with 6 Ba. Through its 6 O, Ce2 shares edges with 2 Ba and 4 Ce, and corners with 4 Ba.", "The relaxed crystal is itself among the listed phases, one from Alexandria.", "No moments survive from a start with parallel spins.", "The band gap is indirect, from a point near k = (0.26, 0, −0.45) to Γ. The least direct gap lies at a point near k = (0, 0.32, 0). Here k is in the reciprocal axes of the conventional cell."]}, "run_times": {"relaxation_and_ground_state": ["The learned potential PET-MAD, first guess at the structure, which DFT may not use (13 atoms): 10 s on 4 vCPUs (AMD EPYC).", "r²SCAN single point, 2 runs (13 atoms): 26 s (48 k-points, spin-polarised) and 36 s (162 k-points) on 4 vCPUs (Intel Xeon).", "r²SCAN relaxation (13 atoms, 48 k-points, 5 steps): 10 s on 16 vCPUs (Intel Xeon).", "r²SCAN single point with band energies (13 atoms, 48 k-points, bands at 83 k-points): 8 s on 16 vCPUs (Intel Xeon).", "r²SCAN single point with band energies (13 atoms, 48 k-points, bands at 37 k-points): 26 s on 4 vCPUs (Intel Xeon).", "Together these used 11 vCPU-minutes."]}}